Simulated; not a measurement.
{"formula": "BaMgZn2F8", "space_group": "P-1", "property": "Seebeck coefficient against doping and temperature", "of": {"carriers": "electrons"}, "method": {"name": "Boltzmann equation at a constant relaxation time, on r²SCAN's bands with spin–orbit coupling", "program": "The DFT code and BoltzTraP2 26.3.1", "known_error": "In our only tests with gaps over 1 eV in r²SCAN, on three oxides and TiCoSb, whose gaps reach 2.2 eV, it fell short of all 14 measured coefficients, typically by a third."}, "notes": ["BoltzTraP2 interpolated the bands from 412 k-points that symmetry leaves distinct, and misses further points near the edges by about 1 meV.", "Each mass is that of one parabolic band with as many electrons and the same conductivity or Seebeck coefficient.", "The values without an axis are for grains of all orientations side by side. In so low a symmetry the axes are the conductivity's principal ones, which are found anew at each doping and temperature.", "While one sign of carrier conducts, the coefficient depends on how the relaxation time changes with energy, and not on its length. The second set of values has scattering in proportion to the density of states, which in doped crystals missed measurements by more, nearly always falling short, and sometimes had the wrong sign.", "The highest power factor is sought among the dopings of 10¹⁷ to 10²¹ per cm³ that give the coefficient the carriers' own sign, and leave the Fermi level within 0.5 eV of the gap.", "Doping only moves the Fermi level in the static crystal's bands, which is crude at 10²¹ per cm³. Phonon drag and polarons are left out, and whether the crystal can be so doped or so heated isn't calculated.", "The remaining notes are on the crystal's structure and ground state.", "The gap of a halide in r²SCAN is typically 25 to 35% too narrow, by our tests."], "caution": "Some of these results are doubtful; see the notes after them.", "structure": {"cell": {"a": 4.52, "b": 4.879, "c": 7.727, "alpha": 94.3, "beta": 92.53, "gamma": 93.65}, "sites": [["Ba", "1a", 0, 0, 0], ["Mg", "1b", 0, 0, 0.5], ["Zn", "2i", 0.4742, 0.5419, 0.6881], ["F", "2i", 0.1463, 0.2304, 0.3188], ["F", "2i", 0.1914, 0.2309, 0.7086], ["F", "2i", 0.3257, 0.7304, 0.4844], ["F", "2i", 0.4443, 0.7246, 0.9149]], "relaxed_in": "r²SCAN", "starting_structure": "a calculated one from the Alexandria database"}, "values": {"net_doping_per_cm3": [1e+18, 1e+19, 1e+20, 1e+21], "seebeck_coefficient_microvolt_per_K": {"300 K": [-418, -226, -75, null], "600 K": [-508, -312, -134, null], "900 K": [-562, -364, -178, null]}, "seebeck_coefficient_with_scattering_by_density_of_states_microvolt_per_K": {"300 K": [-369, -182, -50, null], "600 K": [-460, -265, -97, null], "900 K": [-512, -316, -135, null]}, "seebeck_coefficient_by_axis_microvolt_per_K": {"best conducting": {"300 K": [-418, -226, -76, null], "600 K": [-508, -312, -135, null], "900 K": [-562, -365, -179, null]}, "second": {"300 K": [-418, -226, -75, null], "600 K": [-508, -312, -134, null], "900 K": [-561, -364, -178, null]}, "third": {"300 K": [-418, -226, -75, null], "600 K": [-508, -312, -134, null], "900 K": [-562, -364, -178, null]}}, "conductivity_over_relaxation_time_1e18_per_ohm_m_s": {"300 K": [0.05, 0.5, 4.8, null], "600 K": [0.049, 0.49, 4.8, null], "900 K": [0.048, 0.48, 4.7, null]}, "conductivity_over_relaxation_time_by_axis_1e18_per_ohm_m_s": {"best conducting": {"300 K": [0.053, 0.53, 5.1, null], "600 K": [0.052, 0.52, 5.0, null], "900 K": [0.051, 0.5, 5.0, null]}, "second": {"300 K": [0.05, 0.5, 4.8, null], "600 K": [0.048, 0.48, 4.7, null], "900 K": [0.047, 0.47, 4.6, null]}, "third": {"300 K": [0.047, 0.47, 4.6, null], "600 K": [0.046, 0.46, 4.5, null], "900 K": [0.045, 0.45, 4.4, null]}}, "fermi_level_above_the_conduction_band_bottom_eV": {"300 K": [-0.06, 0.01, 0.13, null], "600 K": [-0.17, -0.05, 0.12, null], "900 K": [-0.31, -0.13, 0.09, null]}, "conductivity_mass_in_electron_masses": {"300 K": [0.56, 0.57, 0.58, null], "600 K": [0.58, 0.58, 0.59, null], "900 K": [0.59, 0.59, 0.6, null]}, "seebeck_mass_in_electron_masses": {"300 K": [0.56, 0.56, 0.56, null], "600 K": [0.56, 0.56, 0.56, null], "900 K": [0.56, 0.57, 0.57, null]}, "highest_power_factor_over_relaxation_time_1e10_W_per_m_K2_s": {"300 K": 3.1, "600 K": 8.6, "900 K": 16}, "doping_at_that_power_factor_per_cm3": {"300 K": 4e+19, "600 K": 1e+20, "900 K": 2e+20}, "seebeck_coefficient_at_that_power_factor_microvolt_per_K": {"300 K": -131, "600 K": -132, "900 K": -131}, "gap_of_these_bands_eV": 5.11}, "ground_state": {"method": "r²SCAN", "program": "dft", "energy_above_hull_meV_per_atom": 97, "magnetic_order": "none"}, "notes_on_the_results": {"notes": ["The bands have a gap of 5.11 eV, against a gap of 5.11 eV without spin–orbit coupling.", "Within 0.3 eV of their bottom, the conduction bands have minima at Γ (one valley).", "A null Seebeck coefficient at one doping is where the Fermi level would lie over 0.5 eV beyond the gap, which wasn't calculated."]}, "run_times": {"this_property": ["r²SCAN+SOC single point with band energies, 3 runs (12 atoms, 60 k-points): from 11 s (bands at 32 k-points) to 70 s (bands at 306 k-points) on 16 vCPUs (Intel Xeon), summing to 1.7 min.", "BoltzTraP2, band interpolation and Boltzmann transport (12 atoms, 9 bands, 412 irreducible k-points): 8 s on 4 vCPUs (Intel Xeon).", "BoltzTraP2, band interpolation and search for valleys (12 atoms, 9 bands, 412 irreducible k-points): 6 s on 4 vCPUs (AMD EPYC).", "Together these used 29 vCPU-minutes."]}}